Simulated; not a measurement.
{"reaction": "AlH2(OSiMe3) → AlH + SiMe3(OH)", "what": "Reductive elimination of H–OSiMe3 from dihydrido(trimethylsiloxo)aluminium, in the gas", "ligands": {"OSiMe3": "trimethylsiloxo"}, "about": "Each species is calculated as one uncharged molecule in vacuum, in its lowest form found, whatever its form in a real solid, liquid or vapour. Molecules are chosen to fill series, and some have never been made.", "series": ["Reductive elimination of H–OSiMe3 from MH2(OSiMe3), in the gas", "Reductive elimination of H–X from AlH2X, in the gas"], "method": {"program": "The DFT code, in Gaussian basis sets, with all electrons and scalar relativity (X2C).", "structures": "Shapes, conformers and spins were searched with the learned potential OrbMol-v2. The lowest few of each spin were then relaxed in PBE0-D3(BJ), which also gave the harmonic vibrations. That used x2c-TZVPPall on C and H, and the energies' basis on other atoms.", "energies": "Single points on those structures, each with a search for lower electronic states, in x2c-TZVPPall (quadruple zeta from K on) with added diffuse functions, and with no counterpoise correction. Open shells are unrestricted, and so is a singlet where that lowers it. Each species has the spin that is lowest in ωB97M-V, which is the main method. ωB97M(2) is a double hybrid.", "CCSD(T)": "On restricted Hartree–Fock orbitals, in x2c-TZVPPall, plus MP2's change on going to x2c-QZVPPall with added diffuse functions. Hf to Hg instead have cc-pwCVTZ-PP and cc-pwCVQZ-PP, with core potentials. The valence is correlated, with any shells just under it, and the rest is frozen. It isn't extrapolated to a complete basis.", "thermal_terms": "An ideal gas at 1 bar, of rigid rotors with PBE0-D3(BJ)'s unscaled harmonic vibrations. The entropy of modes under about 100 cm⁻¹ is damped by Grimme's formula. Only one conformer counts, so entropies and free energies of floppy molecules are rough. All the methods share these terms, and the spin–orbit shift.", "charges_and_bond_orders": "Intrinsic charges and spin populations come from the DFT code's own form of intrinsic atomic orbitals, and bond orders are Wiberg–Mayer indices in similar orbitals.", "spin_orbit_coupling": "Only degenerate radicals' first-order lowering is counted, from their PBE0 orbitals, or for a free atom from the DFT code's built-in PBE atom."}, "check_against_measurements": "This reaction counts as unchecked, as the check had too few cases like it. On 16 measured enthalpies of reductive elimination (of H2, CH4, SiH4 or a halogen, mostly from groups 13 and 14), ωB97M-V is off by a mean of 11 kJ/mol (3.7%), and passes the marks that were set beforehand.", "check_of_the_search": "Of 139 random reactions that were searched again, with 2.5 times the effort and other random starts, 0 of 263 species and 2 of 32 saddles came out over 4 kJ/mol lower. The largest fall in a barrier was 41 kJ/mol (13%). The reaction enthalpies moved by a mean of 0.1 kJ/mol (0.04%). That leaves out 1 whose repeat hadn't ended.", "products_less_reactants": {"enthalpy_at_298_K_kJ_per_mol": {"ωB97M-V": 269.8, "PBE0-D3(BJ)": 271.7, "r²SCAN-D4": 295.8, "ωB97M(2)": 272.0, "CCSD(T)": 274.3}, "agreement": "The 5 values agree on its sign. They span 26 kJ/mol, or 10% of ωB97M-V's.", "its_parts_kJ_per_mol": {"ωB97M-V electronic energy": 268.5, "spin–orbit shift": 0.0, "PBE0-D3(BJ) zero-point energy": -0.8, "heating to 298 K": 2.1}, "PBE0-D3(BJ)_entropy_at_298_K_J_per_mol_K": 123, "ωB97M-V_Gibbs_energy_at_1_bar_kJ_per_mol": {"298 K": 233, "500 K": 206, "700 K": 178}, "D3(BJ)_dispersion's_part_of_PBE0's_value_kJ_per_mol": 5.6}, "barrier": {"path": "One step, in the reactant's spin, in which a hydrogen moves from the centre to the ligand, which leaves. No other mechanism was searched, and one may be faster.", "search": "It's the lowest found in 24 tries with the learned potential OrbMol-v2, refined in PBE0-D3(BJ). Only the potential's own saddle, which lies close by, was followed downhill to both sides.", "check_against_measurements": "This reaction counts as unchecked, as the check had too few cases like it. A check on 9 measured activation energies (of β-hydride elimination from alkyls of B, Al and Ga, and of the decay of SiH4, Si2H6 and GeH4) missed its marks, as only 5 gave a saddle in PBE0. With ωB97M-V added for such saddles, 9 of the same cases give one, and ωB97M-V is off by a mean of 10 kJ/mol (6.3%), and most on Si2H6, whose saddle lies under its products. Its changes between like molecules are 83% off, and too few are clear for a verdict.", "from_the_separate_reactants_to_the_saddle_without_tunnelling": {"enthalpy_at_298_K_kJ_per_mol": {"ωB97M-V": 310.8, "PBE0-D3(BJ)": 295.2, "r²SCAN-D4": 296.4, "ωB97M(2)": 315.0, "CCSD(T)": 312.9}, "agreement": "The 5 values agree on its sign. They span 20 kJ/mol, or 6% of ωB97M-V's.", "its_parts_kJ_per_mol": {"ωB97M-V electronic energy": 319.9, "spin–orbit shift": 0.0, "PBE0-D3(BJ) zero-point energy": -9.3, "heating to 298 K": 0.1}, "PBE0-D3(BJ)_entropy_at_298_K_J_per_mol_K": -8, "ωB97M-V_Gibbs_energy_at_1_bar_kJ_per_mol": {"298 K": 313, "500 K": 314, "700 K": 316}, "D3(BJ)_dispersion's_part_of_PBE0's_value_kJ_per_mol": -0.6}, "saddle_in_PBE0-D3(BJ)": {"imaginary_wavenumber_cm⁻¹": 1561, "breaking": [{"bond": "Al–H", "length_Å": 1.71, "order": 0.61}, {"bond": "Al–O", "length_Å": 1.839, "order": 0.7}], "forming": [{"bond": "O–H", "length_Å": 1.288, "order": 0.33}], "moving_hydrogen's_intrinsic_charge_e": 0.19, "centre's_intrinsic_charge_e": 0.44, "atoms_Å": "Al 0.000 0.000 0.000; H -1.389 0.825 0.089; H 1.316 -0.879 0.648; C -0.765 -0.070 4.125; Si 0.709 -0.862 3.304; C 2.304 -0.094 3.883; C 0.728 -2.706 3.571; O 0.566 -0.580 1.651; H -0.791 1.005 3.934; H -0.732 -0.218 5.207; H -1.699 -0.500 3.756; H 2.308 0.984 3.708; H 3.159 -0.524 3.356; H 2.452 -0.262 4.952; H -0.196 -3.164 3.213; H 1.563 -3.169 3.040; H 0.833 -2.944 4.632"}}, "rates": {"method": "Transition-state theory for this one path, with no tunnelling or recrossing. It's capped where the step or its reverse would outrun the collisions of hard spheres 5 Å across. It's the forward rate alone, in the high-pressure limit, so a small molecule at a reactor's pressure can be far slower, and a surface far faster. The rates aren't checked against measurements, and an error of 10 kJ/mol changes one 8-fold at 300 °C. The methods share their entropies, whose error can be tenfold too, and isn't in the spread.", "200 °C": {"log10_of_the_rate_per_s": {"ωB97M-V": -21.7, "PBE0-D3(BJ)": -20.0, "r²SCAN-D4": -20.1, "ωB97M(2)": -22.2, "CCSD(T)": -21.9}, "spread_across_methods_in_powers_of_ten": 2.2, "in_ωB97M-V": {"set_by": "the saddle", "ΔH_kJ_per_mol": 311, "log10_of_the_prefactor_of_exp(−ΔH/RT)_per_s": 12.6}}, "300 °C": {"log10_of_the_rate_per_s": {"ωB97M-V": -15.6, "PBE0-D3(BJ)": -14.2, "r²SCAN-D4": -14.3, "ωB97M(2)": -16.0, "CCSD(T)": -15.8}, "spread_across_methods_in_powers_of_ten": 1.8, "in_ωB97M-V": {"set_by": "the saddle", "ΔH_kJ_per_mol": 310, "log10_of_the_prefactor_of_exp(−ΔH/RT)_per_s": 12.7}}, "400 °C": {"log10_of_the_rate_per_s": {"ωB97M-V": -11.4, "PBE0-D3(BJ)": -10.1, "r²SCAN-D4": -10.2, "ωB97M(2)": -11.7, "CCSD(T)": -11.5}, "spread_across_methods_in_powers_of_ten": 1.5, "in_ωB97M-V": {"set_by": "the saddle", "ΔH_kJ_per_mol": 310, "log10_of_the_prefactor_of_exp(−ΔH/RT)_per_s": 12.7}}}, "species": [{"species": "AlH2(OSiMe3)", "name": "dihydrido(trimethylsiloxo)aluminium", "formula": "C3H11AlOSi", "spin": "singlet", "starts_relaxed": {"by the learned potential": 32, "by DFT, until clearly higher": 2}, "in_PBE0-D3(BJ)": {"bonds_to_the_centre": [{"ligand": "H", "count": 2, "distances_Å": {"Al–H": 1.579}, "bond_order": 0.9, "relaxed_force_constant_N_per_m": 215, "ligand's_intrinsic_charge_e": -0.25}, {"ligand": "OSiMe3", "count": 1, "distances_Å": {"Al–O": 1.676}, "bond_order": 0.82, "relaxed_force_constant_N_per_m": 439, "ligand's_intrinsic_charge_e": -0.49}], "angles_degrees": {"H–Al–H": [123], "H–Al–O": [118, 119]}, "centre's_charge_e": {"intrinsic": 0.99, "Bader": 2.32}, "dipole_moment_D": 0.51, "highest_filled_level_eV": -7.83, "orbital_gap_eV": 6.77, "zero_point_energy_kJ_per_mol": 337.5, "entropy_at_298_K_J_per_mol_K": 435, "strongest_harmonic_infrared_bands_[cm⁻¹,km/mol]": [[620, 216], [789, 318], [858, 224], [1106, 616], [1939, 203]], "atoms_Å": "Al 0.000 0.000 0.000; H -0.880 -0.700 -1.109; H 0.837 1.314 -0.270; C -0.866 -0.122 4.171; Si 0.369 -1.023 3.098; C 2.103 -0.455 3.502; C 0.222 -2.866 3.356; O 0.040 -0.687 1.528; H -0.796 0.959 4.028; H -0.693 -0.329 5.230; H -1.887 -0.428 3.933; H 2.213 0.618 3.334; H 2.840 -0.970 2.881; H 2.350 -0.657 4.548; H -0.784 -3.214 3.108; H 0.929 -3.407 2.723; H 0.426 -3.137 4.394"}}, {"species": "AlH", "name": "aluminium monohydride", "formula": "HAl", "spin": "singlet", "spins_tried": ["singlet", "triplet"], "starts_relaxed": {"by the learned potential": 14, "by DFT, until clearly higher": 2}, "in_PBE0-D3(BJ)": {"bonds_to_the_centre": [{"ligand": "H", "count": 1, "distances_Å": {"Al–H": 1.665}, "bond_order": 0.94, "relaxed_force_constant_N_per_m": 153, "ligand's_intrinsic_charge_e": -0.26}], "centre's_charge_e": {"intrinsic": 0.26, "Bader": 0.78}, "dipole_moment_D": 0.12, "highest_filled_level_eV": -5.83, "orbital_gap_eV": 4.01, "zero_point_energy_kJ_per_mol": 9.8, "entropy_at_298_K_J_per_mol_K": 188, "strongest_harmonic_infrared_bands_[cm⁻¹,km/mol]": [[1635, 704]], "atoms_Å": "Al 0.000 0.000 0.000; H -1.273 0.524 0.938"}}, {"species": "SiMe3(OH)", "name": "trimethylsilanol", "formula": "C3H10OSi", "smiles": "C[Si](C)(C)O", "spin": "singlet"}], "run_times": ["search over shapes, conformers and spins, with the learned potential OrbMol-v2, 3 runs (2 to 17 atoms): 13 to 54 s each on 4 vCPUs (AMD EPYC, Intel Xeon).", "PBE0-D3(BJ) relaxations and vibrations, in the DFT code (17 atoms): 154 s on 8 vCPUs (Intel Xeon).", "single points in four functionals, with PBE0's charges and bond orders, in the DFT code, 2 runs (17 atoms): 82 to 146 s each on 8 vCPUs (AMD EPYC).", "PBE0-D3(BJ) relaxations and vibrations, in the DFT code, 2 runs (2 to 15 atoms): 14 to 84 s each on 4 vCPUs (AMD EPYC).", "single points in four functionals, with PBE0's charges and bond orders, in the DFT code, 2 runs (2 to 15 atoms): 17 to 85 s each on 4 vCPUs (AMD EPYC).", "CCSD(T) in a triple-zeta basis, and MP2 in a quadruple-zeta one, in the DFT code, 3 runs (15 to 17 atoms): 52 to 120 s each on 16 vCPUs (AMD EPYC).", "CCSD(T) in a triple-zeta basis, and MP2 in a quadruple-zeta one, in the DFT code (2 atoms): 6 s on 4 vCPUs (AMD EPYC).", "search for the saddle point, with the learned potential OrbMol-v2 (17 atoms): 308 s on 4 vCPUs (AMD EPYC).", "PBE0-D3(BJ) saddle search and vibrations, in the DFT code (17 atoms): 110 s on 8 vCPUs (AMD EPYC)."]}